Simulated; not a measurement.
{"formula": "TiO2", "space_group": "I4_1/amd", "property": "vacancy", "of": {"defect": "Ti vacancy", "charge": 0}, "method": {"name": "r²SCAN supercell, relaxed in a fixed cell", "program": "dft", "known_error": "In 25 pure metals the vacancy's energy was 0.3 eV from the measured one on average and up to 1.1 eV off, and five vacancies other than O's in compounds with a gap were 0.2 to 1.1 eV too low; no alloy or metallic compound was checked, and of magnetic compounds only two oxides, whose O vacancies were 0.3 and 0.9 eV too high."}, "notes": ["Those differ slightly, which adds to the error of any difference between the runs, and can by itself fail a check.", "It is in a supercell of 96 atoms that repeats every 10.7 Å.", "In the compound the chemical potential of Ti is at most its element's, and wherever it is lower, the vacancy costs less by as much.", "Only the neutral defect was calculated, though in a crystal with a gap a charged one may cost less.", "The remaining notes are on the crystal's structure and ground state.", "The gap in r²SCAN is typically 20 to 30% too narrow, by our tests."], "structure": {"origin_choice": 2, "cell": {"a": 3.778, "c": 9.583}, "sites": [["Ti", "4a", 0, 0.75, 0.125], ["O", "8e", 0, 0.25, 0.0823]], "relaxed_in": "r²SCAN", "starting_structure": "a measured one from the Crystallography Open Database"}, "values": {"formation_energy_with_its_atom_put_in_its_element_eV": 13.39, "the_same_with_no_atom_moved_eV": 17.71, "element_as": "ω-Ti (space group P6/mmm, lower in r²SCAN than its usual form)", "change_of_net_moment_muB": 2.0}, "ground_state": {"method": "r²SCAN", "program": "dft", "energy_above_hull_meV_per_atom": 0, "magnetic_order": "none"}, "notes_on_the_results": {"notes": ["Relaxing moves the nearest atoms: 6 O by between 0.44 Å inwards and 0.27 Å outwards. That counts only the distance from the site, and the whole move is up to 0.94 Å. The distances that shorten by 0.4 Å or more, to under 3.6 Å, are 1 O–O from 2.79 to 1.20 Å, 1 O–Ti from 3.87 to 3.31 Å, 1 O–Ti from 3.87 to 3.43 Å, 1 O–Ti from 4.24 to 3.58 Å, 1 O–O from 3.78 to 3.12 Å, 3 O–O from 3.74 to 3.29 Å and 1 more, which may include new bonds.", "The crystal's gap in r²SCAN is 2.53 eV, and the vacancy leaves 1.0 empty states in it, about 1.6 eV above the valence band, and 1.0 empty states in it, about 2.0 eV above the valence band.", "One O lies 7.6 Å away, about as far as the supercell reaches, yet its bond to one Ti, which is 6.2 Å from the defect, goes from 1.93 to 2.05 Å. So the distortion may be that of the defect and its copies together, and a lone one's may differ. A learned potential (PET-OMat) gave DFT its first guess. It also pushed the atoms around this vacancy to look for other minima, and the lowest that it reached in that way led DFT to the form that counts. Such a search can miss a still lower one. Six further starting structures for DFT had a new bond or two between the vacancy's anions. Those gave no clearly lower form. Also relaxed: the same site from a starting structure with bonded anions, 1.33 eV higher (its largest move is O's 1.38 Å and its shortest new contact is O–O at 1.27 Å); the same site from a starting structure with bonded anions, 1.43 eV higher (its largest move is O's 1.64 Å and its shortest new contact is O–O at 1.26 Å); the same site from a starting structure with bonded anions, 1.57 eV higher (its largest move is O's 1.24 Å, its shortest new contact is O–O at 1.44 Å and its highest filled level lies about 0.9 eV above the valence band); the same site from a starting structure with bonded anions, 1.87 eV higher; the same site from a starting structure with bonded anions, 2.05 eV higher; the same site from its first guess, 3.38 eV higher."]}, "run_times": {"this_property": ["The learned potential PET-OMat, relaxations of a supercell with a vacancy (95 atoms, 1 defect position): 53 s on 16 vCPUs (AMD EPYC).", "r²SCAN relaxation in a fixed cell, 4 runs (95 atoms, 9 k-points): from 4 s (8 steps) to 8 s (18 steps) on one H100 GPU, summing to 26 s.", "r²SCAN relaxation in a fixed cell, 10 runs (9 k-points): from 61 s (96 atoms, 6 steps) to 3.2 min (95 atoms, spin-polarised, 9 steps) on 16 vCPUs, summing to 20 min.", "r²SCAN relaxation in a fixed cell (95 atoms, 9 k-points, 11 steps): 2.8 min on 4 vCPUs (Intel Xeon 6975P-C).", "r²SCAN single point, 16 runs (95 atoms, spin-polarised): from 44 s to 3.7 min (both of those: 9 k-points) on 16 vCPUs, summing to 19 min.", "r²SCAN single point, 8 runs: from 2 s (6 atoms, 144 k-points) to 4.8 min (95 atoms, 9 k-points, spin-polarised) on 4 vCPUs, summing to 19 min.", "r²SCAN single point (95 atoms, 9 k-points, spin-polarised): 7 s on one H100 GPU.", "r²SCAN single point, 2 runs (95 atoms, 9 k-points, spin-polarised): 3.5 to 5.2 min each on 16 vCPUs (AMD EPYC).", "Together these used 14 vCPU-hours and 34 s of an H100.", "Its runs, timed or not, include those on the perfect crystal, but not any shared ones behind its element's energy."]}}